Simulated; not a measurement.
{"formula": "Ca4IrCu", "space_group": "C2/c", "property": "Bader charges", "method": {"name": "r²SCAN, with Bader's analysis of the density", "program": "our DFT code", "known_error": "In our tests on over 100 crystals, our DFT code's and VASP's mean charges of an element differed by 0.01 e in the median, and by about 0.3 e at most, in perchlorates, where our DFT code's match a calculation with all the electrons."}, "notes": ["A Bader charge is not an oxidation state: in a salt it's usually smaller, and in an alloy it also counts how the atoms share the space.", "Our own script averages the atoms' charges, and gives any maximum of the density on a bond between two like atoms of a non-metal or metalloid to those atoms.", "Electrons between the atoms, as in an electride, count as an atom's unless the density has a maximum there.", "The values leave out spin–orbit coupling."], "structure": {"cell": {"a": 9.246, "b": 13.509, "c": 6.401, "beta": 123.16}, "sites": [["Ca", "8f", 0.1208, 0.1712, 0.0928], ["Ca", "8f", 0.2064, 0.439, 0.2729], ["Ir", "4e", 0, 0.001, 0.25], ["Cu", "4e", 0, 0.6381, 0.25]], "relaxed_in": "r²SCAN", "starting_structure": "a calculated one from the Alexandria database"}, "values": {"mean_charges_e": {"Ca": 1.16, "Ir": -2.44, "Cu": -2.21}, "mean_basin_volumes_Å3": {"Ca": 18.8, "Ir": 41.8, "Cu": 50.4}}, "ground_state": {"method": "r²SCAN", "program": "our DFT code", "energy_above_hull_meV_per_atom": 39, "magnetic_order": "none"}, "run_times": {"this_property": ["Our DFT code, r²SCAN single point with Bader charges (12 atoms, 288 k-points): 25 s on 16 vCPUs (AMD EPYC)."]}}